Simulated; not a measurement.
{"material": "amorphous Al₀.₉La₀.₁O₁.₅ on InGaAs₂", "family": "amorphous insulators on silicon, germanium and other cubic channels", "design": {"channel": "InGaAs2", "host": "Al", "guest": "La", "share": 0.1, "nitrogen": 0}, "what": "one periodic stack of amorphous Al₀.₉La₀.₁O₁.₅ and InGaAs₂(001), with two interfaces", "formula": "Al59Ga24In24La7As40O111", "method": "A stack is periodic, with two abrupt interfaces on InGaAs₂(001), and has no native oxide, interlayer, hydrogen or fixed charge. Both of the channel's faces end in Ga and In. The insulator has just enough extra anions to take the electrons of the faces' cut bonds. The channel is an unstrained, ordered cell of eight atoms, and not a random alloy. The insulator was melted and quenched between the faces by the learned potential PET-MAD, with every mass set to 25 u, under restraints that keep the channel whole, its back bonds free of anions, the anions apart and the film unpolarised. Then r²SCAN relaxed it for up to about eight steps at one k-point, with the channel's inner planes held, and lined up the two sides by the potentials at their atoms. The insulator's edges are medians over 6 cells of the glass alone, which PET-MAD quenched and r²SCAN relaxed. They are from PBE0 with 1/ε∞ of exact exchange, in one snapshot of PET-MAD's zero-point and 300 K vibrations. The channel's edges are HSE06's at r²SCAN's lattice, with the valence edge raised as spin–orbit coupling raises r²SCAN's. The code is our DFT code, but for the channel's lattice and spin–orbit shift and the glass's ε∞, which are VASP's.", "check_against_measurements": {"summary": "This method failed its check, against internal photoemission from one group on 12 channels and photoemission from seven groups on silicon. Between channels, a change in the insulator's conduction edge over the channel's valence edge was 0.68 eV off (root mean square), where 0.5 was allowed and predicting no change gives 0.70. A change of insulator was 0.69 eV off for electrons, against 0.64, and 0.87 for holes, against 0.92. Without silica, both were about twice as far off as predicting no change. Against internal photoemission, the conduction edges of insulators other than silica lay 0.5 eV too low on silicon, on average, and 0.5 eV too high on germanium. Barriers for holes were 0.7 eV too high on average, and Al₂O₃'s and HfO₂'s on silicon 0.9 to 2.3 eV too high. Nine of the alloy channels weren't compared, SiGe among them. The channel's gap, which the barrier for electrons subtracts, is unchecked, as are the density, the permittivity and the bonds.", "properties": {}}, "caveats": ["The potential feels no long-range field, and it sets where the ions near the interface end up, and so the interface's dipole. Melting eight pairs again in r²SCAN moved their mean barriers by up to 0.7 eV, and the standard errors leave that out.", "A stack has a gap if r²SCAN gives it over 0.3 eV at its one k-point. The others are averaged in, and the mean is unsound if they are the majority.", "By our own rule, a cell is partly crystallised if its cations' strongest Bragg peak is over half a perfect crystal's. Glassy ones have 0.15 to 0.4 of it, and some lie between.", "The hybrid's gaps of these glasses can miss those of real films by about 2 eV either way. Silica's is 9.9 eV against a measured 8.9 (Afanas'ev and Stesmans, 2000)."], "against_photoemission": "This very pair wasn't compared. In the check's Al₂O₃ on InGaAs₂, the insulator's conduction edge over the channel's valence edge is 0.27 eV below one group's measured value, and the barrier for holes is 1.33 eV above what follows from that group's gap of the insulator. This design may miss by another amount.", "this_stack": {"electron_barrier_ev": 2.59, "hole_barrier_ev": 3.954, "r2scan_gap_at_one_k_point_ev": 0.908}, "mean_of_all_stacks": {"electron_barrier_ev": 2.907, "hole_barrier_ev": 3.636, "percent_with_a_gap": 100.0}, "partly_crystallised": false, "strongest_bragg_peak_of_the_cations": 0.144, "mean_atom_of_the_channel_faces": {"bonds_to_insulator_anions": 2.125, "bonds_to_insulator_cations": 0.312, "bonds_along_the_face": 0.0, "share_with_under_four_bonds": 0.062}, "largest_force_left_ev_angstrom": 0.175, "quench_ps": 13.8, "structure_from_learned_potential": {"lattice_angstrom": [[11.782, 0.0, 0.0], [0.0, 11.782, 0.0], [0.0, 0.0, 32.826]], "sites_fractional": [["Ga", 0.9969, 0.9964, 0.4418], ["In", 0.2201, 0.2223, 0.4498], ["Ga", 0.0149, 0.5268, 0.4415], ["In", 0.236, 0.732, 0.4544], ["Ga", 0.5523, 0.0225, 0.4461], ["In", 0.7531, 0.2531, 0.4288], ["Ga", 0.533, 0.5189, 0.4554], ["In", 0.7506, 0.7839, 0.4603], ["As", 0.1122, 0.3706, 0.4031], ["As", 0.392, 0.1265, 0.4084], ["As", 0.1241, 0.8698, 0.4045], ["As", 0.3934, 0.6274, 0.4109], ["As", 0.6088, 0.3909, 0.4016], ["As", 0.8993, 0.127, 0.3946], ["As", 0.6232, 0.8709, 0.4031], ["As", 0.8794, 0.6477, 0.407], ["Ga", 0.0078, 0.2569, 0.3547], ["In", 0.2574, 0.0026, 0.3606], ["Ga", 0.0017, 0.7535, 0.3589], ["In", 0.2558, 0.5017, 0.3622], ["Ga", 0.4939, 0.2515, 0.3592], ["In", 0.7519, 0.9992, 0.3576], ["Ga", 0.4995, 0.7481, 0.3605], ["In", 0.7581, 0.5119, 0.3596], ["As", 0.1151, 0.125, 0.314], ["As", 0.385, 0.375, 0.314], ["As", 0.1151, 0.625, 0.314], ["As", 0.385, 0.875, 0.314], ["As", 0.6151, 0.125, 0.314], ["As", 0.885, 0.375, 0.314], ["As", 0.6151, 0.625, 0.314], ["As", 0.885, 0.875, 0.314], ["Ga", 0.0, 0.0, 0.2692], ["In", 0.25, 0.25, 0.2692], ["Ga", 0.0, 0.5, 0.2692], ["In", 0.25, 0.75, 0.2692], ["Ga", 0.5, 0.0, 0.2692], ["In", 0.75, 0.25, 0.2692], ["Ga", 0.5, 0.5, 0.2692], ["In", 0.75, 0.75, 0.2692], ["As", 0.1151, 0.375, 0.2243], ["As", 0.385, 0.125, 0.2243], ["As", 0.1151, 0.875, 0.2243], ["As", 0.385, 0.625, 0.2243], ["As", 0.6151, 0.375, 0.2243], ["As", 0.885, 0.125, 0.2243], ["As", 0.6151, 0.875, 0.2243], ["As", 0.885, 0.625, 0.2243], ["Ga", 0.0, 0.25, 0.1795], ["In", 0.25, 0.0, 0.1795], ["Ga", 0.0, 0.75, 0.1795], ["In", 0.25, 0.5, 0.1795], ["Ga", 0.5, 0.25, 0.1795], ["In", 0.75, 0.0, 0.1795], ["Ga", 0.5, 0.75, 0.1795], ["In", 0.75, 0.5, 0.1795], ["As", 0.1151, 0.125, 0.1346], ["As", 0.385, 0.375, 0.1346], ["As", 0.1151, 0.625, 0.1346], ["As", 0.385, 0.875, 0.1346], ["As", 0.6151, 0.125, 0.1346], ["As", 0.885, 0.375, 0.1346], ["As", 0.6151, 0.625, 0.1346], ["As", 0.885, 0.875, 0.1346], ["Ga", 0.0011, 0.9991, 0.0869], ["In", 0.249, 0.2518, 0.0904], ["Ga", 0.9965, 0.5026, 0.09], ["In", 0.2453, 0.7576, 0.0887], ["Ga", 0.5052, 0.9985, 0.0888], ["In", 0.7524, 0.2497, 0.0886], ["Ga", 0.4962, 0.5048, 0.091], ["In", 0.7545, 0.7506, 0.0868], ["As", 0.1241, 0.3908, 0.0481], ["As", 0.3833, 0.1245, 0.0469], ["As", 0.1207, 0.8801, 0.0374], ["As", 0.3819, 0.6309, 0.0474], ["As", 0.6237, 0.3926, 0.0484], ["As", 0.8973, 0.136, 0.0415], ["As", 0.6307, 0.8898, 0.0421], ["As", 0.8959, 0.6257, 0.0413], ["Ga", 0.0328, 0.2598, 0.0019], ["In", 0.2386, 0.0309, 0.9942], ["Ga", 0.0327, 0.7306, 0.9918], ["In", 0.2463, 0.5179, 0.9987], ["Ga", 0.4797, 0.2838, 0.0134], ["In", 0.7774, 0.03, 0.984], ["Ga", 0.5057, 0.7518, 0.007], ["In", 0.7395, 0.5256, 0.9961], ["O", 0.2851, 0.3338, 0.4912], ["O", 0.5628, 0.4823, 0.6585], ["O", 0.8434, 0.8478, 0.6679], ["O", 0.2724, 0.8457, 0.6712], ["Al", 0.5199, 0.19, 0.7372], ["O", 0.6344, 0.1406, 0.5366], ["La", 0.8842, 0.6401, 0.5418], ["Al", 0.7507, 0.1402, 0.5054], ["O", 0.3483, 0.419, 0.6486], ["O", 0.8533, 0.1626, 0.9345], ["Al", 0.4491, 0.974, 0.6203], ["Al", 0.4533, 0.4247, 0.7474], ["O", 0.4124, 0.5796, 0.933], ["La", 0.9616, 0.3987, 0.644], ["Al", 0.1634, 0.7385, 0.6801], ["Al", 0.1237, 0.7704, 0.5488], ["O", 0.3921, 0.3925, 0.9893], ["O", 0.1362, 0.44, 0.8688], ["Al", 0.3679, 0.6511, 0.891], ["O", 0.5365, 0.4144, 0.9147], ["O", 0.3519, 0.3735, 0.782], ["Al", 0.6231, 0.3093, 0.9347], ["Al", 0.1304, 0.0646, 0.8415], ["O", 0.3081, 0.0229, 0.6195], ["O", 0.6889, 0.5633, 0.57], ["O", 0.6864, 0.1052, 0.4574], ["Al", 0.2523, 0.3742, 0.6101], ["Al", 0.3282, 0.8663, 0.7685], ["O", 0.6031, 0.6486, 0.9811], ["La", 0.9632, 0.469, 0.8352], ["O", 0.8847, 0.9231, 0.4701], ["Al", 0.8912, 0.0763, 0.7984], ["Al", 0.299, 0.8495, 0.846], ["Al", 0.8986, 0.6825, 0.9184], ["Al", 0.7023, 0.8957, 0.7839], ["Al", 0.5698, 0.9393, 0.7176], ["Al", 0.3578, 0.5632, 0.6673], ["O", 0.0963, 0.3825, 0.7887], ["O", 0.585, 0.9839, 0.7701], ["O", 0.5398, 0.214, 0.9641], ["O", 0.5158, 0.9736, 0.4952], ["Al", 0.9767, 0.9443, 0.6688], ["O", 0.5086, 0.9153, 0.6658], ["O", 0.2097, 0.9471, 0.7547], ["O", 0.6175, 0.3423, 0.5741], ["Al", 0.1376, 0.557, 0.912], ["Al", 0.1915, 0.9215, 0.6319], ["O", 0.5994, 0.4864, 0.7514], ["O", 0.7004, 0.6445, 0.6853], ["O", 0.1374, 0.1065, 0.5575], ["Al", 0.0195, 0.6087, 0.7404], ["Al", 0.5841, 0.5608, 0.702], ["O", 0.6278, 0.6139, 0.4858], ["O", 0.0904, 0.0976, 0.4723], ["O", 0.2309, 0.2255, 0.6102], ["O", 0.7432, 0.3682, 0.9581], ["O", 0.8314, 0.1608, 0.8384], ["O", 0.2238, 0.6148, 0.6636], ["O", 0.3938, 0.8057, 0.8855], ["O", 0.0358, 0.4761, 0.7159], ["O", 0.7692, 0.2493, 0.6962], ["O", 0.4357, 0.8488, 0.5899], ["Al", 0.2922, 0.12, 0.573], ["Al", 0.8643, 0.315, 0.9325], ["Al", 0.478, 0.8847, 0.9237], ["O", 0.7616, 0.0015, 0.8879], ["Al", 0.7243, 0.862, 0.879], ["Al", 0.7443, 0.2924, 0.8481], ["O", 0.2237, 0.6473, 0.8793], ["O", 0.4255, 0.5494, 0.7171], ["O", 0.2703, 0.759, 0.8018], ["O", 0.6281, 0.6151, 0.8788], ["O", 0.9953, 0.3407, 0.9544], ["O", 0.8978, 0.6944, 0.7349], ["O", 0.3459, 0.0091, 0.5408], ["Al", 0.7582, 0.2599, 0.7507], ["O", 0.7802, 0.6124, 0.9394], ["O", 0.4379, 0.8423, 0.7325], ["Al", 0.5109, 0.726, 0.6033], ["O", 0.0304, 0.1043, 0.8786], ["Al", 0.7228, 0.6769, 0.8431], ["Al", 0.7945, 0.8245, 0.6169], ["Al", 0.3959, 0.3467, 0.5274], ["O", 0.0424, 0.0581, 0.7962], ["La", 0.2372, 0.5318, 0.8158], ["O", 0.3176, 0.4168, 0.5651], ["O", 0.8398, 0.9387, 0.7962], ["O", 0.013, 0.0231, 0.7157], ["O", 0.8234, 0.7491, 0.876], ["O", 0.3154, 0.0507, 0.939], ["Al", 0.9014, 0.3611, 0.5141], ["O", 0.5463, 0.2386, 0.6406], ["O", 0.4125, 0.2057, 0.5475], ["O", 0.7993, 0.2768, 0.4909], ["O", 0.0802, 0.631, 0.5538], ["O", 0.2316, 0.4497, 0.9378], ["O", 0.9578, 0.201, 0.6056], ["Al", 0.2868, 0.233, 0.7864], ["O", 0.1227, 0.717, 0.7302], ["O", 0.6698, 0.815, 0.8289], ["Al", 0.0969, 0.1518, 0.6076], ["O", 0.0473, 0.6185, 0.7948], ["O", 0.3653, 0.2737, 0.9155], ["Al", 0.571, 0.5662, 0.5348], ["O", 0.0699, 0.8309, 0.6554], ["Al", 0.6003, 0.1998, 0.5871], ["O", 0.6212, 0.8177, 0.9153], ["O", 0.8864, 0.0808, 0.5264], ["O", 0.1297, 0.6271, 0.9661], ["O", 0.2326, 0.1708, 0.8318], ["O", 0.5262, 0.0625, 0.5905], ["O", 0.939, 0.4879, 0.4894], ["O", 0.633, 0.4046, 0.8368], ["O", 0.7809, 0.4712, 0.6335], ["O", 0.4493, 0.6852, 0.6537], ["Al", 0.9126, 0.1456, 0.7037], ["O", 0.8533, 0.6869, 0.6096], ["Al", 0.4839, 0.3589, 0.6594], ["O", 0.8386, 0.9464, 0.5882], ["O", 0.0039, 0.2628, 0.7002], ["O", 0.8507, 0.3545, 0.8801], ["O", 0.4674, 0.3124, 0.7115], ["O", 0.775, 0.8043, 0.5222], ["O", 0.8027, 0.3585, 0.7895], ["O", 0.9941, 0.5893, 0.8966], ["La", 0.1495, 0.4637, 0.5286], ["La", 0.0626, 0.8181, 0.7898], ["Al", 0.4267, 0.1453, 0.9335], ["Al", 0.7317, 0.4241, 0.5849], ["Al", 0.3895, 0.4246, 0.9363], ["Al", 0.7274, 0.6132, 0.6274], ["O", 0.2499, 0.7838, 0.5154], ["Al", 0.8787, 0.918, 0.5276], ["O", 0.5242, 0.0308, 0.9158], ["O", 0.769, 0.5827, 0.8081], ["O", 0.5709, 0.091, 0.8389], ["O", 0.4339, 0.8415, 0.9706], ["Al", 0.6431, 0.6692, 0.9304], ["O", 0.1817, 0.2077, 0.7468], ["O", 0.8569, 0.1495, 0.7546], ["La", 0.1668, 0.2638, 0.9112], ["O", 0.0842, 0.0287, 0.6369], ["O", 0.0301, 0.289, 0.5175], ["O", 0.4102, 0.143, 0.7708], ["O", 0.6904, 0.8433, 0.7321], ["Al", 0.7912, 0.7535, 0.706], ["O", 0.1399, 0.1716, 0.9768], ["Al", 0.034, 0.1413, 0.5201], ["O", 0.6544, 0.7549, 0.6165], ["Al", 0.6669, 0.178, 0.6657], ["Al", 0.0787, 0.3401, 0.7385], ["O", 0.4755, 0.6388, 0.564], ["O", 0.3871, 0.9346, 0.8127], ["O", 0.8649, 0.414, 0.5616], ["O", 0.666, 0.2298, 0.8915], ["O", 0.4212, 0.5542, 0.8507], ["Al", 0.5464, 0.4908, 0.8692], ["O", 0.622, 0.2488, 0.7676], ["O", 0.1406, 0.588, 0.4667], ["O", 0.9452, 0.7875, 0.9513], ["Al", 0.8544, 0.0893, 0.6097], ["Al", 0.6946, 0.4636, 0.7922], ["Al", 0.632, 0.0866, 0.8845], ["O", 0.8711, 0.0594, 0.6625], ["O", 0.7246, 0.1571, 0.6163], ["Al", 0.1237, 0.0665, 0.7482], ["Al", 0.4828, 0.0433, 0.8033], ["O", 0.9988, 0.8367, 0.5367], ["O", 0.2038, 0.8448, 0.5855], ["O", 0.1696, 0.9216, 0.8475], ["Al", 0.8839, 0.1047, 0.8872], ["O", 0.4956, 0.4502, 0.5071], ["Al", 0.4103, 0.8095, 0.6809], ["Al", 0.4932, 0.067, 0.5355], ["O", 0.5884, 0.0923, 0.7024], ["O", 0.1136, 0.4219, 0.6055], ["Al", 0.3242, 0.867, 0.5528]]}, "structure_after_r2scan": {"lattice_angstrom": [[11.782, 0.0, 0.0], [0.0, 11.782, 0.0], [0.0, 0.0, 32.826]], "sites_fractional": [["Ga", 0.9965, 0.9875, 0.44], ["In", 0.2074, 0.2113, 0.4511], ["Ga", 0.0057, 0.509, 0.4442], ["In", 0.2254, 0.7092, 0.4567], ["Ga", 0.5361, 0.0122, 0.4463], ["In", 0.7428, 0.2356, 0.432], ["Ga", 0.52, 0.4906, 0.4602], ["In", 0.7598, 0.7854, 0.4534], ["As", 0.1071, 0.3627, 0.4034], ["As", 0.3848, 0.1259, 0.4088], ["As", 0.1251, 0.8583, 0.4053], ["As", 0.3901, 0.6155, 0.4131], ["As", 0.6044, 0.3785, 0.4035], ["As", 0.8941, 0.121, 0.3954], ["As", 0.6137, 0.8662, 0.4021], ["As", 0.8799, 0.6372, 0.4068], ["Ga", 0.0021, 0.2517, 0.3549], ["In", 0.2539, 0.9983, 0.3612], ["Ga", 0.9998, 0.7496, 0.359], ["In", 0.2518, 0.4971, 0.3631], ["Ga", 0.4902, 0.247, 0.3592], ["In", 0.7461, 0.994, 0.3576], ["Ga", 0.4932, 0.7403, 0.3607], ["In", 0.7513, 0.5044, 0.3607], ["As", 0.1151, 0.125, 0.314], ["As", 0.385, 0.375, 0.314], ["As", 0.1151, 0.625, 0.314], ["As", 0.385, 0.875, 0.314], ["As", 0.6151, 0.125, 0.314], ["As", 0.885, 0.375, 0.314], ["As", 0.6151, 0.625, 0.314], ["As", 0.885, 0.875, 0.314], ["Ga", 0.0, 0.0, 0.2692], ["In", 0.25, 0.25, 0.2692], ["Ga", 0.0, 0.5, 0.2692], ["In", 0.25, 0.75, 0.2692], ["Ga", 0.5, 0.0, 0.2692], ["In", 0.75, 0.25, 0.2692], ["Ga", 0.5, 0.5, 0.2692], ["In", 0.75, 0.75, 0.2692], ["As", 0.1151, 0.375, 0.2243], ["As", 0.385, 0.125, 0.2243], ["As", 0.1151, 0.875, 0.2243], ["As", 0.385, 0.625, 0.2243], ["As", 0.6151, 0.375, 0.2243], ["As", 0.885, 0.125, 0.2243], ["As", 0.6151, 0.875, 0.2243], ["As", 0.885, 0.625, 0.2243], ["Ga", 0.0, 0.25, 0.1795], ["In", 0.25, 0.0, 0.1795], ["Ga", 0.0, 0.75, 0.1795], ["In", 0.25, 0.5, 0.1795], ["Ga", 0.5, 0.25, 0.1795], ["In", 0.75, 0.0, 0.1795], ["Ga", 0.5, 0.75, 0.1795], ["In", 0.75, 0.5, 0.1795], ["As", 0.1151, 0.125, 0.1346], ["As", 0.385, 0.375, 0.1346], ["As", 0.1151, 0.625, 0.1346], ["As", 0.385, 0.875, 0.1346], ["As", 0.6151, 0.125, 0.1346], ["As", 0.885, 0.375, 0.1346], ["As", 0.6151, 0.625, 0.1346], ["As", 0.885, 0.875, 0.1346], ["Ga", 0.0005, 0.996, 0.088], ["In", 0.2451, 0.2552, 0.0899], ["Ga", 0.9959, 0.5026, 0.0897], ["In", 0.2431, 0.7584, 0.0889], ["Ga", 0.5032, 0.9999, 0.0888], ["In", 0.7473, 0.2534, 0.0899], ["Ga", 0.4958, 0.5035, 0.0914], ["In", 0.7563, 0.7498, 0.0859], ["As", 0.1248, 0.3975, 0.0466], ["As", 0.3725, 0.1155, 0.0476], ["As", 0.1072, 0.8698, 0.0379], ["As", 0.3786, 0.6274, 0.0487], ["As", 0.6127, 0.3839, 0.0471], ["As", 0.8963, 0.1401, 0.0449], ["As", 0.6273, 0.8874, 0.0394], ["As", 0.8861, 0.6156, 0.04], ["Ga", 0.0242, 0.2657, 0.0036], ["In", 0.2197, 0.0232, 0.9969], ["Ga", 0.0198, 0.7172, 0.9903], ["In", 0.2511, 0.523, 0.9942], ["Ga", 0.4674, 0.2709, 0.0136], ["In", 0.7702, 0.0321, 0.993], ["Ga", 0.4975, 0.7445, 0.0061], ["In", 0.7241, 0.5138, 0.9947], ["O", 0.2583, 0.3146, 0.4968], ["O", 0.5134, 0.4462, 0.6645], ["O", 0.8255, 0.8106, 0.6697], ["O", 0.2521, 0.8103, 0.6736], ["Al", 0.5103, 0.1453, 0.7504], ["O", 0.6162, 0.1075, 0.5409], ["La", 0.852, 0.618, 0.5396], ["Al", 0.7303, 0.1192, 0.5087], ["O", 0.3151, 0.3689, 0.6587], ["O", 0.8236, 0.1388, 0.9388], ["Al", 0.4243, 0.9433, 0.6232], ["Al", 0.4367, 0.3874, 0.7545], ["O", 0.3755, 0.558, 0.9403], ["La", 0.9358, 0.3621, 0.6497], ["Al", 0.1484, 0.6982, 0.6814], ["Al", 0.0999, 0.7409, 0.5505], ["O", 0.3738, 0.3735, 0.9898], ["O", 0.1197, 0.4288, 0.8693], ["Al", 0.3498, 0.6263, 0.8954], ["O", 0.5138, 0.3972, 0.9162], ["O", 0.3365, 0.3361, 0.7897], ["Al", 0.6006, 0.2877, 0.9325], ["Al", 0.1062, 0.0246, 0.8474], ["O", 0.2826, 0.9895, 0.6226], ["O", 0.6607, 0.5327, 0.5756], ["O", 0.6728, 0.0879, 0.4594], ["Al", 0.2258, 0.3377, 0.6165], ["Al", 0.3093, 0.8271, 0.7732], ["O", 0.5882, 0.6389, 0.9786], ["La", 0.944, 0.4404, 0.8383], ["O", 0.8871, 0.9091, 0.4679], ["Al", 0.8705, 0.0405, 0.802], ["Al", 0.2612, 0.7938, 0.8515], ["Al", 0.8836, 0.6779, 0.9169], ["Al", 0.6815, 0.8593, 0.783], ["Al", 0.5457, 0.9068, 0.7195], ["Al", 0.3522, 0.5191, 0.6715], ["O", 0.0774, 0.3513, 0.7926], ["O", 0.5607, 0.9473, 0.7727], ["O", 0.5209, 0.1952, 0.964], ["O", 0.4872, 0.9619, 0.4935], ["Al", 0.9583, 0.903, 0.6716], ["O", 0.4825, 0.8862, 0.6691], ["O", 0.1942, 0.9112, 0.7596], ["O", 0.603, 0.3048, 0.5794], ["Al", 0.1183, 0.5411, 0.9116], ["Al", 0.169, 0.8855, 0.6349], ["O", 0.5857, 0.4493, 0.7547], ["O", 0.6768, 0.6078, 0.6871], ["O", 0.1123, 0.0739, 0.5597], ["Al", 0.9952, 0.5733, 0.7421], ["Al", 0.5633, 0.5237, 0.7059], ["O", 0.6116, 0.576, 0.493], ["O", 0.0803, 0.0871, 0.4736], ["O", 0.2035, 0.1897, 0.6131], ["O", 0.7191, 0.3485, 0.9562], ["O", 0.809, 0.1227, 0.8419], ["O", 0.2192, 0.5778, 0.6667], ["O", 0.3709, 0.7777, 0.8899], ["O", 0.0123, 0.4383, 0.7194], ["O", 0.7309, 0.2322, 0.7025], ["O", 0.4132, 0.8162, 0.5941], ["Al", 0.2674, 0.0865, 0.5754], ["Al", 0.8416, 0.2918, 0.9338], ["Al", 0.4568, 0.863, 0.9236], ["O", 0.746, 0.9714, 0.8972], ["Al", 0.684, 0.8519, 0.8705], ["Al", 0.7227, 0.2578, 0.8463], ["O", 0.2081, 0.6389, 0.8786], ["O", 0.4045, 0.5122, 0.7253], ["O", 0.2444, 0.717, 0.8026], ["O", 0.6153, 0.5895, 0.8807], ["O", 0.9723, 0.3237, 0.954], ["O", 0.8738, 0.6602, 0.7368], ["O", 0.3247, 0.9742, 0.5447], ["Al", 0.7411, 0.2233, 0.7554], ["O", 0.7713, 0.6022, 0.9402], ["O", 0.4169, 0.8069, 0.736], ["Al", 0.4894, 0.6942, 0.6074], ["O", 0.0071, 0.0698, 0.8843], ["Al", 0.7104, 0.6493, 0.8446], ["Al", 0.7742, 0.7961, 0.6185], ["Al", 0.3696, 0.3184, 0.5326], ["O", 0.0219, 0.0225, 0.8006], ["La", 0.2199, 0.5056, 0.8154], ["O", 0.2949, 0.3846, 0.5726], ["O", 0.8155, 0.9041, 0.7991], ["O", 0.0034, 0.9781, 0.7205], ["O", 0.7952, 0.7385, 0.8764], ["O", 0.2801, 0.0492, 0.9395], ["Al", 0.8821, 0.3406, 0.5165], ["O", 0.5184, 0.2018, 0.6455], ["O", 0.384, 0.1741, 0.5492], ["O", 0.7776, 0.2567, 0.4949], ["O", 0.047, 0.6047, 0.556], ["O", 0.2075, 0.4273, 0.9378], ["O", 0.9326, 0.1671, 0.6109], ["Al", 0.2721, 0.1942, 0.7953], ["O", 0.1002, 0.6776, 0.7309], ["O", 0.6451, 0.7696, 0.8237], ["Al", 0.071, 0.115, 0.61], ["O", 0.0242, 0.5857, 0.7962], ["O", 0.347, 0.2559, 0.9145], ["Al", 0.5446, 0.5331, 0.5395], ["O", 0.0513, 0.7907, 0.6579], ["Al", 0.5826, 0.1633, 0.5923], ["O", 0.5951, 0.8003, 0.9121], ["O", 0.8692, 0.0574, 0.5262], ["O", 0.1193, 0.6178, 0.9638], ["O", 0.2074, 0.1341, 0.8395], ["O", 0.5003, 0.0326, 0.5932], ["O", 0.9217, 0.4643, 0.4899], ["O", 0.6146, 0.3802, 0.8383], ["O", 0.7558, 0.4417, 0.6371], ["O", 0.4356, 0.6518, 0.6584], ["Al", 0.9094, 0.0983, 0.7098], ["O", 0.8308, 0.6593, 0.6087], ["Al", 0.4508, 0.3115, 0.6688], ["O", 0.8181, 0.92, 0.592], ["O", 0.9887, 0.2219, 0.7062], ["O", 0.8275, 0.317, 0.8806], ["O", 0.4567, 0.2676, 0.7223], ["O", 0.7606, 0.7922, 0.5167], ["O", 0.7856, 0.325, 0.7932], ["O", 0.976, 0.5787, 0.8959], ["La", 0.1271, 0.4402, 0.5351], ["La", 0.0377, 0.7854, 0.789], ["Al", 0.4026, 0.1288, 0.9353], ["Al", 0.7114, 0.3945, 0.588], ["Al", 0.3656, 0.3996, 0.9366], ["Al", 0.7085, 0.5855, 0.6283], ["O", 0.2296, 0.7527, 0.5186], ["Al", 0.8674, 0.8989, 0.5255], ["O", 0.4925, 0.0137, 0.9179], ["O", 0.7618, 0.5502, 0.812], ["O", 0.5816, 0.9713, 0.8486], ["O", 0.4164, 0.8335, 0.9723], ["Al", 0.6371, 0.661, 0.929], ["O", 0.1695, 0.1703, 0.7542], ["O", 0.84, 0.1123, 0.7572], ["La", 0.1494, 0.2372, 0.913], ["O", 0.0593, 0.9908, 0.6394], ["O", 0.0091, 0.2671, 0.5221], ["O", 0.402, 0.1041, 0.7865], ["O", 0.6688, 0.8127, 0.7314], ["Al", 0.768, 0.7183, 0.7071], ["O", 0.1244, 0.1669, 0.9809], ["Al", 0.0167, 0.1198, 0.5215], ["O", 0.6336, 0.7275, 0.6191], ["Al", 0.6393, 0.1505, 0.6725], ["Al", 0.0606, 0.3052, 0.7431], ["O", 0.4497, 0.6085, 0.5681], ["O", 0.3623, 0.8866, 0.8194], ["O", 0.8427, 0.3961, 0.5632], ["O", 0.6308, 0.199, 0.8881], ["O", 0.402, 0.5299, 0.8564], ["Al", 0.5313, 0.4683, 0.8704], ["O", 0.6179, 0.1922, 0.7819], ["O", 0.128, 0.5691, 0.4711], ["O", 0.9345, 0.7795, 0.9504], ["Al", 0.831, 0.0553, 0.6171], ["Al", 0.6834, 0.4362, 0.7949], ["Al", 0.6157, 0.0523, 0.8909], ["O", 0.8539, 0.0228, 0.6693], ["O", 0.7, 0.1191, 0.6244], ["Al", 0.1108, 0.0303, 0.7538], ["Al", 0.4696, 0.9837, 0.8128], ["O", 0.9803, 0.8131, 0.5372], ["O", 0.1805, 0.8097, 0.5885], ["O", 0.1392, 0.8792, 0.8504], ["Al", 0.8611, 0.0727, 0.892], ["O", 0.4706, 0.4181, 0.5114], ["Al", 0.3892, 0.7746, 0.6843], ["Al", 0.4691, 0.0403, 0.5377], ["O", 0.5679, 0.0598, 0.7092], ["O", 0.0884, 0.3899, 0.6123], ["Al", 0.3022, 0.8328, 0.5569]]}, "definitions": "The barrier for holes is the channel's valence edge less the insulator's, and that for electrons is the insulator's conduction edge less the channel's. By our own rule, the glass's valence edge passes over one filled level for every 20 anions, which in oxides usually puts it 0.2 to 0.7 eV under the highest, and with nitrogen can put it further. Its conduction edge passes over up to as many empty levels that are spread over fewer than ten atoms.", "run_times": ["r²SCAN and HSE06 on the channel's crystal in our DFT code (8 atoms): 279 s on 16 vCPUs (AMD EPYC).", "melt, quench and vibrations of the glass with PET-MAD, 6 runs (120 atoms): 2,777 to 2,895 s each on 4 vCPUs (AMD EPYC).", "r²SCAN relaxation of the glass in our DFT code, 6 runs (120 atoms): 106 to 367 s each on 16 vCPUs (AMD EPYC, Intel Xeon).", "levels of the glass in our DFT code, once with HSE06 and twice with dielectric-dependent PBE0, 6 runs (120 atoms): 172 to 497 s each on 16 vCPUs (AMD EPYC, Intel Xeon).", "melt and quench of the insulator on the channel with PET-MAD, 10 runs (265 atoms): 664 to 1,689 s each on 16 vCPUs (AMD EPYC, Intel Xeon).", "r²SCAN relaxation of the stack in our DFT code, 10 runs (265 atoms): 257 to 719 s each on 16 vCPUs (AMD EPYC, Intel Xeon)."]}